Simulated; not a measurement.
{"formula": "Tl3La2NpSe6", "space_group": "C2/m", "property": "magnetic ordering temperature, exchange couplings and magnons", "method": {"name": "r²SCAN+rVV10 fit to collinear orders' energies, with a classical Monte Carlo", "program": "The DFT code and UppASD 6.0.2", "known_error": "Our tests had too few crystals with such spins to give its error."}, "notes": ["These values belong to the calculated collinear order, which may well not be the real one, and another order would have others.", "The couplings are from the energies of collinear orders, with the relaxed crystal held. 10 runs were made, in cells of up to 24 atoms. The k-meshes have 12 to 18 points.", "The Curie–Weiss temperature is much rougher than an ordering temperature, and can have the wrong sign where couplings compete.", "With the same couplings, quantum spins S would have mean-field and Curie–Weiss temperatures (S + 1)/S times as large as these classical ones.", "The remaining notes are on the crystal's structure and ground state.", "A partly filled 5f shell has several states in r²SCAN, and a calculation can end in one that is up to 0.1 eV per atom above the lowest, with another gap and another ranking of the magnetic orders.", "The ground state's moments on neptunium are the spins alone, without the orbital moments that spin–orbit coupling brings. The real moments on neptunium, and their order, may be quite different, or they may vanish.", "r²SCAN puts the filled 5f levels of neptunium too high and the empty ones too low, so the real gap may be much wider than r²SCAN's.", "With spin–orbit coupling a gap in r²SCAN+rVV10 is usually too narrow, so it needn't be nearer the real one than the gap without.", "r²SCAN+rVV10 can choose the wrong magnetic order, or give one to a crystal that really has none."], "caution": "Some of these results are doubtful; see the notes after them.", "structure": {"cell": {"a": 7.532, "b": 13.044, "c": 8.011, "beta": 108.26}, "sites": [["Tl", "2a", 0, 0, 0], ["Tl", "4g", 0, 0.3327, 0], ["La", "4h", 0, 0.1666, 0.5], ["Np", "2d", 0, 0.5, 0.5], ["Se", "4i", 0.2443, 0, 0.7145], ["Se", "8j", 0.2345, 0.3364, 0.7126]], "relaxed_in": "r²SCAN+rVV10", "starting_structure": "a calculated one from the Alexandria database"}, "values": {"neel_temperature_K": null}, "ground_state": {"method": "r²SCAN+rVV10", "program": "dft", "energy_above_hull_meV_per_atom": 0, "magnetic_order": "antiferromagnetic"}, "notes_on_the_results": {"notes": ["The fit is too poor for any of the figures below to be given as a value. Such a misfit comes from couplings of more than two spins, from orbitals that are filled differently in different orders, or from longer couplings than could be fitted.", "They are fitted to E = −Σ J e·e over pairs of unit vectors, so a positive J favours parallel spins. There are 4 couplings, out to 9.1 Å, which take in those of longer bonds. Of the couplings, 1 is too small to tell from none, and taken as none. The fit misses the energies by 0.06 meV per spin, where those energies span 0.89 meV per spin. The spins are Np 4.0 μB, by the orders' net moments. Spin–orbit coupling is left out, and the functional describes the f moments of Np badly, so what follows may be far from the truth.", "The chief couplings in meV, each with the first atom's number of such neighbours and how their spins lie: Np–Np −0.17 (4 at 7.53 Å, opposed), −0.15 (2 at 7.53 Å, parallel), −0.08 (2 at 8.01 Å, opposed).", "All of one atom's couplings add up to: Np +0.53 meV. In such a sum each counts as positive where it favours this order. In the model, parallel spins lie 0.83 meV per spin above this order, with the structure held.", "Cooled in UppASD, the model ends in a spiral or canted state, 0.06 meV per spin below this order. That gain is 17.6% of the cooled state's energy. In that state the Np–Np pairs at 7.53 Å that are parallel in this order have a mean cosine of −0.35, and the Np–Np pairs at 7.53 Å that are opposed in this order have a mean cosine of −0.57. The gain is under twice what the fit misses its own energies by, so it doesn't show which state is really lower.", "In a classical Monte Carlo (UppASD) the cooled state orders at 1.4 K, against 2.5 K in mean field. That state isn't the collinear order that was calculated. The Curie–Weiss temperature is −4.3 K for these classical spins.", "The remaining notes are on the crystal's structure and ground state.", "The spins lie 7.5 Å or more apart and hardly couple, so they would be paramagnetic at all but the lowest temperatures.", "The ground state's band edges weren't searched for again with spin–orbit coupling, so its gap with that may be too wide."]}, "run_times": {"this_property": ["r²SCAN+rVV10 single point, 10 runs (24 atoms, spin-polarised): from 59 s (12 k-points) to 2.4 min (18 k-points) on 16 vCPUs (Intel Xeon), summing to 17 min.", "UppASD, classical Heisenberg Monte Carlo temperature scan with the model's ground state (2 spins and 8 couplings per cell, supercells of some thousands of spins): 27 s on 16 vCPUs (AMD EPYC).", "Together these used 4.6 vCPU-hours."]}}